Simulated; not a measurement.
{"formula": "Ti2SbTe2", "space_group": "R-3m", "property": "magnetic ground state among collinear orders", "method": {"name": "r²SCAN+rVV10", "program": "dft", "known_error": "On metals with no moment on V to Ni or in an f shell in our tests, it told rightly whether a magnet has a net moment or is an antiferromagnet in 4 of 7, gave moments to 7 of 18 that have no magnetic order, and made weak magnets' moments several times too large. Its competing phases and elements may have used any of our builds. Put on one zero, their energies agreed within 0.13 meV per atom in nine of ten, but about one magnetic run in fifty ended in another state."}, "notes": ["The moments are spins alone, and a site's is that within a sphere whose radius is about 0.4 of its atom's shortest bond.", "The values with spin–orbit coupling rest on a further run, with no atom moved and the spins started along c. All the others leave it out."], "caution": "Some of these results are doubtful; see the notes after them.", "structure": {"cell": {"a": 3.843, "c": 29.618}, "sites": [["Ti", "6c", 0, 0, 0.3901], ["Sb", "3a", 0, 0, 0], ["Te", "6c", 0, 0, 0.2208]], "relaxed_in": "r²SCAN+rVV10", "starting_structure": "a calculated one from the Alexandria database"}, "values": {"magnetic_order": "antiferromagnetic", "kind_of_order_is_decided_in_this_method": true, "net_moment_μB_per_formula_unit": 0.0, "site_moments_μB": {"Ti": [0.45, -0.45], "Te": [0.04, -0.04]}, "with_spin_orbit": {"sizes_of_spin_moments_μB": {"Ti": 0.46}}, "without_it_on_the_same_k_points": {"sizes_of_spin_moments_μB": {"Ti": 0.45}}, "list_of_orders": [{"order": "the ground state's order (spins opposed in all of the Ti–Ti pairs at 3.97 Å and none at 6.52 Å)", "energy_meV_per_magnetic_atom": -7.0}, {"order": "spins opposed in all of the Ti–Ti pairs at 3.97 Å and all at 6.52 Å", "energy_meV_per_magnetic_atom": -5.4}, {"order": "no moments", "energy_meV_per_magnetic_atom": 0}]}, "ground_state": {"method": "r²SCAN+rVV10", "program": "dft", "energy_above_hull_meV_per_atom": 75}, "notes_on_the_results": {"notes": ["By their coarse meshes of k-points, the list's energies can be several meV off.", "Spins are parallel out to 3.84 Å, and opposed in all of the Ti–Ti pairs at 4.03 Å and in all at 5.57 Å. The spins form (001) layers 3.4 to 6.5 Å apart, two up and two down. Only some starts reach its moments, and DFT often gives such a metal moments that the real one lacks, so this one's may not be real.", "This is the lowest state found from 11 collinear starts. The list's distances and energies, per Ti, are from rougher runs with fewer k-points, on the structure relaxed from parallel spins. With the two compared states relaxed and with the full k-points, this state lies 7.5 meV per Ti below the state without moments."]}}